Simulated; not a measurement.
{"material": "Ga(010) on C(001) (diamond structure)", "family": "metal films on covalent crystals", "design": {"metal": "Ga(010)", "substrate": "diamond(001)"}, "interface": "Ga(010) on C(001) (diamond structure)", "metal_structure": "α-gallium", "model": "A clean film on a clean face, at 0 K. It is strained to a common cell with at least six of its atoms to a layer, and never to a smaller one or a multiple of that, even where the two lattices match, so it usually meets the face at many different sites. The work of adhesion is the work to part them, or twice the metal's surface energy if that is less. The contact angle follows from it by the Young–Dupré equation.", "method": "r²SCAN+rVV10 with PAW at 450 eV, in the DFT code. The learned potential PET-MAD searched for the face's reconstruction and the film's placing, and DFT relaxed the lowest that it found, with the ceramic's lower half held and the film's outer layers rigid. There is no dipole correction. Each material's crystal and surface energy, and an insulator's band edges, were calculated once beforehand, and aren't among this design's timed runs.", "check_against_measurements": {"summary": "This method failed its check. The work of adhesion was compared with published wetting, mostly read at second hand. Nearly all is of liquid drops, whose works were divided by 0.78, the median ratio of the liquids' measured tensions to the calculated surface energies. On 27 pairs, changes were 0.65 J/m² off, where 0.45 was allowed and predicting none gives 0.61, and the values were 0.7 J/m² too high on average, perhaps because the measured faces were oxidised. Changes of metal on one crystal were 0.44 off, against 0.70, and changes of crystal 0.92, against 0.36. The angle was not scored, and the height and the barrier are unchecked. Only six of the listed crystals were compared, and no film of Sb, Bi or a compound.", "properties": {}}, "caution": "Some of these results are doubtful; see the notes after them.", "work_of_adhesion_J_per_m2": 2.64, "work_to_part_J_per_m2": 2.72, "work_to_part_before_sides_relax_J_per_m2": 4.3, "work_to_part_by_PET_MAD_J_per_m2": 1.96, "given_back_as_sides_relax_J_per_m2": {"film": 0.27, "ceramic": 1.3}, "contact_angle_degrees": 0, "metal_surface_energy_J_per_m2": 1.32, "ceramic_surface_energy_mean_of_both_faces_J_per_m2": 5.57, "first_layer_above_highest_ceramic_atom_angstrom": 1.76, "first_layer_to_nearest_ceramic_atom": {"Ga–C": {"least_angstrom": 1.98, "mean_angstrom": 2.05, "film_atoms": 10, "film_atoms_near_the_least": 10, "near_means_within_angstrom": 0.35}}, "in_the_top_angstrom_of_a_cell_of_the_bare_face": "4 C", "area_angstrom2": 101.3, "film_principal_strains": [0.009, 0.0022], "angle_as_laid_between_film_shortest_in_plane_bond_and_face_shortest_repeat_degrees": 30.0, "k_mesh": [3, 3, 1], "electron_barrier_with_HSE06_edges_eV": 4.45, "ceramic_HSE06_gap_on_its_mesh_eV": 5.34, "barrier_range_over_the_middle_atoms_eV": 0.4, "barrier_definition": "The bulk's HSE06 conduction edge, lined up on the electrostatic potential at the slab's middle atoms, less the slab's r²SCAN+rVV10 Fermi level. The range is the span of those atoms' line-ups. That span is between single sites of a thin, relaxed slab, and isn't the mean's error. In 173 test designs the innermost atoms alone moved the mean by at most about 0.25 eV.", "bulk_HSE06_and_r2SCAN_edges_seconds_on_16_CPUs": 7, "crystals": ["Ga is indexed in Cmce, with a = 4.461 Å, b = 7.564 Å, c = 4.491 Å, as DFT relaxed it."], "structure_relaxed_by_PET_MAD": {"cell_angstrom": [[10.064, 0.0, 0.0], [0.0, 10.064, 0.0], [0.0, 0.0, 29.768]], "elements": ["C", "C", "C", "C", "C", "C", "C", "C", "C", "C", "C", "C", "C", "C", "C", "C", "C", "C", "C", "C", "C", "C", "C", "C", "C", "C", "C", "C", "C", "C", "C", "C", "C", "C", "C", "C", "C", "C", "C", "C", "C", "C", "C", "C", "C", "C", "C", "C", "C", "C", "C", "C", "C", "C", "C", "C", "C", "C", "C", "C", "C", "C", "C", "C", "C", "C", "C", "C", "C", "C", "C", "C", "C", "C", "C", "C", "C", "C", "C", "C", "C", "C", "C", "C", "C", "C", "C", "C", "C", "C", "C", "C", "C", "C", "C", "C", "C", "C", "C", "C", "C", "C", "C", "C", "C", "C", "C", "C", "C", "C", "C", "C", "C", "C", "C", "C", "C", "C", "C", "C", "C", "C", "C", "C", "C", "C", "C", "C", "C", "C", "C", "C", "C", "C", "C", "C", "C", "C", "C", "C", "C", "C", "C", "C", "C", "C", "C", "C", "C", "C", "C", "C", "C", "C", "C", "C", "C", "C", "C", "C", "Ga", "Ga", "Ga", "Ga", "Ga", "Ga", "Ga", "Ga", "Ga", "Ga", "Ga", "Ga", "Ga", "Ga", "Ga", "Ga", "Ga", "Ga", "Ga", "Ga", "Ga", "Ga", "Ga", "Ga", "Ga", "Ga", "Ga", "Ga", "Ga", "Ga", "Ga", "Ga", "Ga", "Ga", "Ga", "Ga", "Ga", "Ga", "Ga", "Ga", "Ga", "Ga", "Ga", "Ga", "Ga", "Ga", "Ga", "Ga", "Ga", "Ga", "Ga", "Ga", "Ga", "Ga", "Ga", "Ga", "Ga", "Ga", "Ga", "Ga"], "positions_angstrom": [[0.687, 1.26, 5.5], [0.687, 3.776, 5.5], [0.687, 6.292, 5.5], [0.687, 8.807, 5.5], [5.719, 1.26, 5.5], [5.719, 3.776, 5.5], [5.719, 6.292, 5.5], [5.719, 8.807, 5.5], [4.344, 1.26, 5.5], [4.344, 3.776, 5.5], [4.344, 6.292, 5.5], [4.344, 8.808, 5.5], [9.376, 1.26, 5.5], [9.376, 3.776, 5.5], [9.376, 6.292, 5.5], [9.376, 8.808, 5.5], [1.165, 0.002, 6.179], [1.165, 2.517, 6.179], [1.165, 5.033, 6.179], [1.165, 7.549, 6.179], [6.197, 0.002, 6.179], [6.197, 2.517, 6.179], [6.197, 5.033, 6.179], [6.197, 7.549, 6.179], [3.866, 0.002, 6.179], [3.866, 2.518, 6.179], [3.866, 5.034, 6.179], [3.866, 7.549, 6.179], [8.898, 0.002, 6.179], [8.898, 2.518, 6.179], [8.898, 5.034, 6.179], [8.898, 7.549, 6.179], [10.063, 0.001, 7.237], [10.063, 2.517, 7.237], [10.063, 5.033, 7.237], [10.063, 7.549, 7.237], [5.031, 0.001, 7.237], [5.031, 2.517, 7.237], [5.031, 5.033, 7.237], [5.031, 7.549, 7.237], [2.516, 0.001, 6.983], [2.516, 2.517, 6.983], [2.516, 5.033, 6.983], [2.516, 7.549, 6.983], [7.548, 0.001, 6.983], [7.548, 2.517, 6.983], [7.548, 5.033, 6.983], [7.548, 7.549, 6.983], [2.516, 1.259, 7.928], [2.516, 3.775, 7.928], [2.516, 6.291, 7.928], [2.516, 8.806, 7.928], [7.548, 1.259, 7.928], [7.548, 3.775, 7.928], [7.548, 6.291, 7.928], [7.548, 8.806, 7.928], [-0.0, 1.259, 8.072], [-0.0, 3.775, 8.072], [-0.0, 6.291, 8.072], [-0.0, 8.807, 8.072], [5.032, 1.259, 8.072], [5.032, 3.775, 8.072], [5.032, 6.291, 8.072], [5.032, 8.807, 8.072], [1.258, 1.258, 8.896], [1.258, 3.774, 8.896], [1.258, 6.29, 8.896], [1.258, 8.806, 8.896], [6.29, 1.258, 8.896], [6.29, 3.774, 8.896], [6.29, 6.29, 8.896], [6.29, 8.806, 8.896], [3.774, 1.258, 8.896], [3.774, 3.774, 8.896], [3.774, 6.29, 8.896], [3.774, 8.806, 8.896], [8.806, 1.258, 8.896], [8.806, 3.774, 8.896], [8.806, 6.29, 8.896], [8.806, 8.806, 8.896], [1.281, -0.003, 9.78], [1.281, 2.521, 9.786], [1.282, 5.035, 9.787], [1.279, 7.545, 9.787], [6.313, 0.004, 9.787], [6.31, 2.513, 9.792], [6.313, 5.027, 9.782], [6.313, 7.552, 9.782], [3.749, 0.005, 9.78], [3.752, 2.519, 9.792], [3.75, 5.028, 9.788], [3.75, 7.543, 9.782], [8.781, -0.002, 9.785], [8.781, 2.513, 9.785], [8.781, 5.035, 9.781], [8.784, 7.55, 9.787], [-0.0, -0.008, 10.61], [-0.001, 2.518, 10.612], [-0.002, 5.043, 10.613], [-0.001, 7.548, 10.626], [5.029, 0.011, 10.614], [5.03, 2.516, 10.638], [5.033, 5.02, 10.616], [5.031, 7.548, 10.608], [2.516, 0.001, 10.724], [2.518, 2.527, 10.739], [2.516, 5.031, 10.746], [2.514, 7.538, 10.733], [7.546, 0.001, 10.743], [7.544, 2.506, 10.739], [7.547, 5.032, 10.726], [7.549, 7.557, 10.733], [2.518, 1.274, 11.646], [2.515, 3.788, 11.692], [2.516, 6.277, 11.678], [2.51, 8.792, 11.64], [7.547, 1.244, 11.687], [7.543, 3.76, 11.647], [7.551, 6.306, 11.644], [7.546, 8.818, 11.677], [10.063, 8.807, 11.476], [10.066, 1.239, 11.441], [10.058, 3.799, 11.446], [10.062, 6.293, 11.479], [5.024, 8.825, 11.44], [5.031, 1.256, 11.491], [5.03, 3.775, 11.493], [5.039, 6.27, 11.442], [1.179, 1.253, 12.442], [1.144, 3.79, 12.484], [1.147, 6.28, 12.505], [1.173, 8.8, 12.454], [6.182, 1.238, 12.528], [6.206, 3.766, 12.47], [6.217, 6.282, 12.451], [6.169, 8.816, 12.461], [3.853, 1.263, 12.472], [3.878, 3.79, 12.534], [3.89, 6.278, 12.465], [3.842, 8.812, 12.449], [8.916, 1.245, 12.475], [8.878, 3.784, 12.449], [8.888, 6.301, 12.461], [8.915, 8.82, 12.504], [0.894, 0.004, 13.25], [0.695, 2.513, 13.13], [0.733, 5.013, 13.323], [0.826, 7.549, 13.297], [5.767, -0.042, 13.332], [5.85, 2.506, 13.311], [5.936, 5.034, 13.27], [5.738, 7.548, 13.139], [4.128, -0.008, 13.267], [4.213, 2.518, 13.316], [4.291, 5.069, 13.335], [4.318, 7.548, 13.137], [9.323, 0.025, 13.314], [9.358, 2.519, 13.133], [9.164, 5.035, 13.258], [9.241, 7.554, 13.303], [16.382, 9.36, 15.189], [8.902, 10.305, 15.266], [7.596, 15.086, 14.758], [13.661, 12.414, 15.253], [11.803, 17.51, 15.148], [8.384, 7.659, 15.174], [12.482, 10.071, 14.751], [11.161, 14.894, 15.295], [16.57, 12.682, 15.235], [13.818, 15.741, 15.208], [14.789, 10.729, 16.721], [8.902, 13.224, 16.444], [6.302, 16.786, 16.53], [12.788, 14.082, 17.018], [10.568, 9.053, 16.668], [7.3, 11.038, 17.045], [11.224, 11.925, 16.45], [9.847, 16.471, 16.758], [15.382, 14.306, 16.728], [14.018, 8.177, 16.501], [7.772, 9.706, 19.061], [11.798, 11.719, 19.061], [9.785, 15.744, 19.061], [15.823, 13.732, 19.061], [13.81, 7.693, 19.061], [16.487, 7.372, 19.061], [10.449, 9.384, 19.061], [8.436, 13.41, 19.061], [14.474, 11.397, 19.061], [12.462, 15.422, 19.061], [6.766, 11.719, 20.486], [10.791, 13.732, 20.486], [8.778, 7.693, 20.486], [14.817, 15.744, 20.486], [12.804, 9.706, 20.486], [15.481, 9.384, 20.486], [9.443, 11.397, 20.486], [7.43, 15.422, 20.486], [13.468, 13.41, 20.486], [11.455, 7.372, 20.486], [15.823, 8.7, 22.843], [9.785, 10.712, 22.843], [7.772, 14.738, 22.843], [13.81, 12.725, 22.843], [11.798, 16.751, 22.843], [8.436, 8.378, 22.843], [12.462, 10.391, 22.843], [10.449, 14.416, 22.843], [16.487, 12.403, 22.843], [14.474, 16.429, 22.843], [14.817, 10.712, 24.268], [8.778, 12.725, 24.268], [6.766, 16.751, 24.268], [12.804, 14.738, 24.268], [10.791, 8.7, 24.268], [7.43, 10.391, 24.268], [11.455, 12.403, 24.268], [9.443, 16.429, 24.268], [15.481, 14.416, 24.268], [13.468, 8.378, 24.268]]}, "structure_relaxed_by_DFT": {"cell_angstrom": [[10.064, 0.0, 0.0], [0.0, 10.064, 0.0], [0.0, 0.0, 29.768]], "elements": ["C", "C", "C", "C", "C", "C", "C", "C", "C", "C", "C", "C", "C", "C", "C", "C", "C", "C", "C", "C", "C", "C", "C", "C", "C", "C", "C", "C", "C", "C", "C", "C", "C", "C", "C", "C", "C", "C", "C", "C", "C", "C", "C", "C", "C", "C", "C", "C", "C", "C", "C", "C", "C", "C", "C", "C", "C", "C", "C", "C", "C", "C", "C", "C", "C", "C", "C", "C", "C", "C", "C", "C", "C", "C", "C", "C", "C", "C", "C", "C", "C", "C", "C", "C", "C", "C", "C", "C", "C", "C", "C", "C", "C", "C", "C", "C", "C", "C", "C", "C", "C", "C", "C", "C", "C", "C", "C", "C", "C", "C", "C", "C", "C", "C", "C", "C", "C", "C", "C", "C", "C", "C", "C", "C", "C", "C", "C", "C", "C", "C", "C", "C", "C", "C", "C", "C", "C", "C", "C", "C", "C", "C", "C", "C", "C", "C", "C", "C", "C", "C", "C", "C", "C", "C", "C", "C", "C", "C", "C", "C", "Ga", "Ga", "Ga", "Ga", "Ga", "Ga", "Ga", "Ga", "Ga", "Ga", "Ga", "Ga", "Ga", "Ga", "Ga", "Ga", "Ga", "Ga", "Ga", "Ga", "Ga", "Ga", "Ga", "Ga", "Ga", "Ga", "Ga", "Ga", "Ga", "Ga", "Ga", "Ga", "Ga", "Ga", "Ga", "Ga", "Ga", "Ga", "Ga", "Ga", "Ga", "Ga", "Ga", "Ga", "Ga", "Ga", "Ga", "Ga", "Ga", "Ga", "Ga", "Ga", "Ga", "Ga", "Ga", "Ga", "Ga", "Ga", "Ga", "Ga"], "positions_angstrom": [[0.687, 1.26, 5.5], [0.687, 3.776, 5.5], [0.687, 6.292, 5.5], [0.687, 8.807, 5.5], [5.719, 1.26, 5.5], [5.719, 3.776, 5.5], [5.719, 6.292, 5.5], [5.719, 8.807, 5.5], [4.344, 1.26, 5.5], [4.344, 3.776, 5.5], [4.344, 6.292, 5.5], [4.344, 8.808, 5.5], [9.376, 1.26, 5.5], [9.376, 3.776, 5.5], [9.376, 6.292, 5.5], [9.376, 8.808, 5.5], [1.165, 0.002, 6.179], [1.165, 2.517, 6.179], [1.165, 5.033, 6.179], [1.165, 7.549, 6.179], [6.197, 0.002, 6.179], [6.197, 2.517, 6.179], [6.197, 5.033, 6.179], [6.197, 7.549, 6.179], [3.866, 0.002, 6.179], [3.866, 2.518, 6.179], [3.866, 5.034, 6.179], [3.866, 7.549, 6.179], [8.898, 0.002, 6.179], [8.898, 2.518, 6.179], [8.898, 5.034, 6.179], [8.898, 7.549, 6.179], [10.063, 0.001, 7.237], [10.063, 2.517, 7.237], [10.063, 5.033, 7.237], [10.063, 7.549, 7.237], [5.031, 0.001, 7.237], [5.031, 2.517, 7.237], [5.031, 5.033, 7.237], [5.031, 7.549, 7.237], [2.516, 0.001, 6.983], [2.516, 2.517, 6.983], [2.516, 5.033, 6.983], [2.516, 7.549, 6.983], [7.548, 0.001, 6.983], [7.548, 2.517, 6.983], [7.548, 5.033, 6.983], [7.548, 7.549, 6.983], [2.516, 1.259, 7.928], [2.516, 3.775, 7.928], [2.516, 6.291, 7.928], [2.516, 8.806, 7.928], [7.548, 1.259, 7.928], [7.548, 3.775, 7.928], [7.548, 6.291, 7.928], [7.548, 8.806, 7.928], [-0.0, 1.259, 8.072], [-0.0, 3.775, 8.072], [-0.0, 6.291, 8.072], [-0.0, 8.807, 8.072], [5.032, 1.259, 8.072], [5.032, 3.775, 8.072], [5.032, 6.291, 8.072], [5.032, 8.807, 8.072], [1.258, 1.258, 8.896], [1.258, 3.774, 8.896], [1.258, 6.29, 8.896], [1.258, 8.806, 8.896], [6.29, 1.258, 8.896], [6.29, 3.774, 8.896], [6.29, 6.29, 8.896], [6.29, 8.806, 8.896], [3.774, 1.258, 8.896], [3.774, 3.774, 8.896], [3.774, 6.29, 8.896], [3.774, 8.806, 8.896], [8.806, 1.258, 8.896], [8.806, 3.774, 8.896], [8.806, 6.29, 8.896], [8.806, 8.806, 8.896], [1.282, -0.002, 9.779], [1.283, 2.52, 9.785], [1.283, 5.034, 9.786], [1.28, 7.545, 9.786], [6.314, 0.003, 9.786], [6.311, 2.513, 9.792], [6.314, 5.028, 9.78], [6.315, 7.552, 9.781], [3.75, 0.004, 9.78], [3.753, 2.519, 9.792], [3.75, 5.028, 9.786], [3.749, 7.543, 9.781], [8.781, -0.002, 9.785], [8.78, 2.512, 9.784], [8.782, 5.034, 9.78], [8.784, 7.55, 9.787], [0.001, -0.01, 10.611], [-0.0, 2.517, 10.614], [-0.001, 5.042, 10.612], [0.0, 7.547, 10.626], [5.03, 0.01, 10.613], [5.032, 2.515, 10.638], [5.033, 5.02, 10.614], [5.032, 7.547, 10.61], [2.516, 0.001, 10.726], [2.518, 2.526, 10.741], [2.516, 5.031, 10.747], [2.515, 7.538, 10.733], [7.548, 0.0, 10.746], [7.545, 2.505, 10.74], [7.548, 5.031, 10.727], [7.549, 7.557, 10.734], [2.52, 1.272, 11.649], [2.517, 3.788, 11.693], [2.516, 6.277, 11.68], [2.512, 8.792, 11.643], [7.547, 1.243, 11.691], [7.543, 3.76, 11.65], [7.552, 6.304, 11.646], [7.548, 8.817, 11.679], [10.065, 8.804, 11.476], [10.067, 1.24, 11.445], [10.06, 3.793, 11.449], [10.063, 6.291, 11.478], [5.025, 8.823, 11.442], [5.033, 1.254, 11.49], [5.031, 3.775, 11.49], [5.039, 6.271, 11.443], [1.187, 1.25, 12.452], [1.152, 3.791, 12.49], [1.153, 6.281, 12.499], [1.18, 8.797, 12.45], [6.19, 1.239, 12.523], [6.21, 3.766, 12.462], [6.221, 6.282, 12.454], [6.177, 8.819, 12.466], [3.854, 1.263, 12.463], [3.874, 3.789, 12.524], [3.886, 6.275, 12.467], [3.842, 8.812, 12.452], [8.912, 1.241, 12.484], [8.875, 3.782, 12.456], [8.885, 6.3, 12.454], [8.912, 8.814, 12.497], [0.904, -0.004, 13.257], [0.705, 2.513, 13.143], [0.748, 5.023, 13.325], [0.84, 7.548, 13.296], [5.785, -0.032, 13.338], [5.858, 2.511, 13.304], [5.939, 5.031, 13.273], [5.746, 7.546, 13.145], [4.124, -0.004, 13.272], [4.209, 2.517, 13.306], [4.28, 5.059, 13.336], [4.317, 7.548, 13.141], [9.313, 0.01, 13.316], [9.356, 2.517, 13.144], [9.157, 5.038, 13.261], [9.233, 7.55, 13.298], [16.378, 9.364, 15.201], [8.891, 10.217, 15.25], [7.565, 15.09, 14.705], [13.603, 12.46, 15.218], [11.869, 17.544, 15.107], [8.326, 7.592, 15.131], [12.538, 10.071, 14.698], [11.171, 14.933, 15.281], [16.61, 12.666, 15.214], [13.816, 15.74, 15.205], [14.809, 10.799, 16.701], [8.957, 13.266, 16.382], [6.262, 16.869, 16.509], [12.791, 14.091, 17.012], [10.589, 9.045, 16.662], [7.36, 11.058, 17.028], [11.225, 11.892, 16.39], [9.859, 16.494, 16.749], [15.448, 14.374, 16.704], [14.019, 8.235, 16.5], [7.768, 9.716, 19.057], [11.794, 11.729, 19.057], [9.781, 15.754, 19.057], [15.819, 13.741, 19.057], [13.807, 7.703, 19.057], [16.484, 7.381, 19.057], [10.445, 9.394, 19.057], [8.432, 13.42, 19.057], [14.471, 11.407, 19.057], [12.458, 15.432, 19.057], [6.762, 11.729, 20.481], [10.788, 13.741, 20.481], [8.775, 7.703, 20.481], [14.813, 15.754, 20.481], [12.8, 9.716, 20.481], [15.477, 9.394, 20.481], [9.439, 11.407, 20.481], [7.426, 15.432, 20.481], [13.464, 13.42, 20.481], [11.452, 7.381, 20.481], [15.819, 8.71, 22.838], [9.781, 10.722, 22.838], [7.768, 14.748, 22.838], [13.807, 12.735, 22.838], [11.794, 16.76, 22.838], [8.432, 8.388, 22.838], [12.458, 10.4, 22.838], [10.445, 14.426, 22.838], [16.484, 12.413, 22.838], [14.471, 16.439, 22.838], [14.813, 10.722, 24.263], [8.775, 12.735, 24.263], [6.762, 16.76, 24.263], [12.8, 14.748, 24.263], [10.788, 8.71, 24.263], [7.426, 10.4, 24.263], [11.452, 12.413, 24.263], [9.439, 16.439, 24.263], [15.477, 14.426, 24.263], [13.464, 8.388, 24.263]]}, "work_of_adhesion_is_capped": "The calculated work to part is larger than the metal's own work of cohesion, so the work of adhesion is the latter. The work to part is the interface's, and a margin of under about 0.1 J/m² doesn't settle which would break first.", "notes_on_the_results": {"warnings": ["The first layer's atoms have moved sideways against one another by 0.7 Å in rms, so that layer has turned or rearranged under the rest of the film, and the results are for that structure. In PET-MAD this placing takes 1.96 J/m² to part, against a median of 1.90 for all 16.", "Ga(010) is a costly face of α-Ga (1.32 J/m², against 0.75 for (100) by the same method), so it overstates how strongly gallium can hold."]}, "run_times": ["search of a film's placings with PET-MAD (220 atoms): 275 s on 16 vCPUs (Intel Xeon).", "r²SCAN+rVV10 relaxation of a slab, 5 runs (60 to 220 atoms): 94 to 1,233 s each on 16 vCPUs (Intel Xeon).", "r²SCAN+rVV10 levels of a slab (220 atoms): 151 s on 16 vCPUs (Intel Xeon)."]}